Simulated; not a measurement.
{"formula": "Rb2KCu2Br7", "space_group": "I4/mmm", "property": "band gap", "method": {"name": "HSE06, without phonons or spin–orbit coupling", "program": "dft", "known_error": "In our tests HSE06 closed several narrow gaps, of up to 0.3 eV, and an optical one of 0.75 eV. A zero can also be false where the real crystal has a lower symmetry."}, "notes": ["The calculation keeps the crystal's symmetry, so it could miss a gap that needs orbitals or charges to order, or atoms to pair."], "caution": "The crystal's structure or ground state is in some doubt; see the notes after the results.", "structure": {"cell": {"a": 5.113, "c": 26.435}, "sites": [["Rb", "4e", 0, 0, 0.1798], ["K", "2a", 0, 0, 0], ["Cu", "4e", 0, 0, 0.404], ["Br", "2b", 0, 0, 0.5], ["Br", "4e", 0, 0, 0.3084], ["Br", "8g", 0, 0.5, 0.0907]], "relaxed_in": "r²SCAN+rVV10", "starting_structure": "a calculated one from the Alexandria database"}, "values": {"band_gap_eV": 0.0}, "ground_state": {"method": "r²SCAN+rVV10", "program": "dft", "energy_above_hull_meV_per_atom": 20, "band_gap_eV": 0.0, "magnetic_order": "none"}, "notes_on_the_results": {"notes": ["The remaining notes are on the crystal's structure and ground state.", "By the formula's charges, there are holes on its Cu or its anions, which r²SCAN+rVV10 may spread too far. So the real crystal may have moments or a gap, as most other salts with such holes do in our calculations."]}, "run_times": {"this_property": ["HSE06 single point with band energies (12 atoms, 49 k-points, bands at 5 k-points): 28 s on 16 vCPUs (Intel Xeon).", "HSE06 single point (12 atoms, 49 k-points): 11 s on 16 vCPUs (AMD EPYC).", "Together these used 10 vCPU-minutes."]}}